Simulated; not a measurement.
{"formula": "Y8PtGa2", "space_group": "C2/m", "property": "electric field gradients and quadrupole couplings", "method": {"name": "r²SCAN", "program": "dft", "known_error": "These runs use's own PAW data, which differ from the ground state's."}, "notes": ["The gradients are for atoms at rest. Vzz is the tensor's principal value of largest size. A coupling is the size of eQVzz/h, for the isotope's tabulated quadrupole moment Q (Stone, IAEA, INDC(NDS)-0833, 2021). A site's number counts its element's sites in the structure's order.", "Spin–orbit coupling is left out, which can move the gradients at and beside Pt. In our tests it moved some heavy elements' by next to nothing, and Bi's in Bi₂Se₃ by over half.", "We haven't compared a gradient at Pt with measurement, so the known error doesn't cover it."], "caution": "Some of these results are doubtful; see the notes after them.", "values": {"sites": {"Y1": {"Vzz_1e21_V_per_m2": -4.02, "asymmetry": 0.9}, "Y2": {"Vzz_1e21_V_per_m2": -7.29, "asymmetry": 0.15}, "Y3": {"Vzz_1e21_V_per_m2": -3.85, "asymmetry": 0.58}, "Y4": {"Vzz_1e21_V_per_m2": 2.6, "asymmetry": 0.71}, "Pt": {"Vzz_1e21_V_per_m2": -2.74, "asymmetry": 0.05, "Vzz_axis": "at 64° to its shortest bond (to Y)"}, "Ga": {"Vzz_1e21_V_per_m2": 3.9, "asymmetry": 0.2, "isotope": "69Ga", "quadrupole_coupling_size_MHz": 16.1, "highest_NQR_line_MHz": 8.12}}}, "structure": {"cell": {"a": 18.898, "b": 4.921, "c": 6.609, "beta": 103.7}, "sites": [["Y", "4i", 0.0894, 0, 0.4523], ["Y", "4i", 0.1559, 0, 0.9873], ["Y", "4i", 0.2872, 0, 0.6687], ["Y", "4i", 0.4726, 0, 0.2122], ["Pt", "2a", 0, 0, 0], ["Ga", "4i", 0.3158, 0, 0.2441]], "relaxed_in": "r²SCAN", "starting_structure": "a calculated one from the Alexandria database"}, "ground_state": {"method": "r²SCAN", "program": "dft", "energy_above_hull_meV_per_atom": 83, "magnetic_order": "none"}, "notes_on_the_results": {"notes": ["By Löwdin's projections in the DFT code, Pt's d orbitals hold 8.98 electrons, and dxy + dx²−y² − (dxz + dyz)/2 − dz² is +0.02, with z along the axis of Vzz. These counts move charge from anions to cations, so they compare only between sites with like neighbours, and to about 0.03 electron. A positive imbalance makes Vzz more positive, but uneven p orbitals, which aren't counted, often outweigh it.", "The gradient at Pt is what is left of large parts that cancel.", "At Y1, Y2, Y3, Y4 and Ga, a coarser mesh of k-points may change the gradient by up to a quarter, or by 0.04 × 10²¹ V/m² where it is small.", "Where the asymmetry is near 1, Vzz's sign and axis say little."]}, "run_times": {"this_property": ["r²SCAN single point with electric field gradients (11 atoms, 720 k-points): 1.9 min on 4 vCPUs (Intel Xeon).", "r²SCAN single point with electric field gradients on a coarser k-mesh as a check (11 atoms, 320 k-points): 58 s on 4 vCPUs (Intel Xeon).", "r²SCAN single point (11 atoms, 320 k-points): 18 s on 16 vCPUs (AMD EPYC).", "Together these used 16 vCPU-minutes."]}}